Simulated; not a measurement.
{"formula": "Ca2Zn2In3", "space_group": "Cmcm", "property": "relaxed structure and formation energy", "method": {"name": "r²SCAN", "program": "dft", "known_error": "On alloys and other crystals with few anions or none in our tests, it missed measured formation enthalpies by 0.05 eV per atom and volumes by 1.5% on average. Its competing phases and elements may have used any of our builds. Put on one zero, their energies agreed within 0.13 meV per atom in nine of ten, but about one magnetic run in fifty ended in another state."}, "notes": ["A learned potential took the relaxation's first steps, and DFT finished it. No distortion of lower symmetry was looked for, except any that an order of spins or orbitals brings, so the crystal may be unstable against one.", "The hull is built from a list of measured and predicted phases of these elements, in the same method. Most of those were relaxed by a learned potential and then loosely by DFT, which in a few left the potential's cell as it was.", "The states at the Fermi level are averaged over about 0.1 eV.", "A label such as Ca1 counts that element's sites, in the structure's order.", "The formation energy is relative to fcc Ca, hcp Zn and tetragonal In.", "Our list of phases has no other structure of this formula, so none was compared."], "structure": {"cell": {"a": 4.563, "b": 20.145, "c": 7.525}, "sites": [["Ca", "4c", 0, 0.0529, 0.25], ["Ca", "4c", 0, 0.8374, 0.25], ["Zn", "8f", 0, 0.313, 0.5693], ["In", "4c", 0, 0.2244, 0.25], ["In", "8f", 0, 0.4353, 0.0658]], "relaxed_in": "r²SCAN", "before_relaxation": {"source": "a calculated one from the Alexandria database", "space_group": "Cmcm", "cell": {"a": 4.575, "b": 20.357, "c": 7.613}, "sites": [["Ca", "4c", 0, 0.0526, 0.25], ["Ca", "4c", 0, 0.8378, 0.25], ["Zn", "8f", 0, 0.3117, 0.5655], ["In", "4c", 0, 0.2241, 0.25], ["In", "8f", 0, 0.435, 0.0649]]}}, "values": {"formation_energy_eV_per_atom": -0.366, "energy_above_hull_meV_per_atom": 115, "cohesive_energy_eV_per_atom": 2.41, "band_gap_eV": 0.0, "states_at_fermi_level_per_eV_per_atom": 0.44, "unenhanced_sommerfeld_coefficient_mJ_per_K2_per_mol_of_atoms": 1.04, "density_g_per_cm3": 5.33, "volume_Å3_per_atom": 24.71, "magnetic_order": "none", "dimensions_of_bonding": 3, "is_polar": false, "nearest_neighbours_Å": {"Zn–In": 2.66, "Ca–In": 3.22}, "neighbours": {"Ca1": "9 In (4 at 3.30, 1 at 3.45 and 4 at 3.57 Å) and 4 Zn at 3.79 Å", "Ca2": "6 In (2 at 3.22 and 4 at 3.32 Å) and 6 Zn (2 at 3.32 and 4 at 3.35 Å)", "Zn": "4 In (1 at 2.66, 2 at 2.76 and 1 at 2.99 Å), 1 Zn at 2.72 Å and 5 Ca (1 at 3.32, 2 at 3.35 and 2 at 3.79 Å) [2 more Zn at 3.57 Å]", "In1": "6 Zn (4 at 2.76 and 2 at 2.99 Å) and 3 Ca (2 at 3.22 and 1 at 3.45 Å)", "In2": "1 Zn at 2.66 Å, 2 In at 2.77 and 2.79 Å and 6 Ca (2 at 3.30, 2 at 3.32 and 2 at 3.57 Å)"}, "lowest_mixture_of_other_formulas": [{"formula": "CaIn2", "space_group": "P6_3/mmc", "share_of_atoms": 0.571, "formation_energy_eV_per_atom": -0.594, "structure_is_from": "the Materials Project"}, {"formula": "CaZn5", "space_group": "P6/mmm", "share_of_atoms": 0.286, "formation_energy_eV_per_atom": -0.263, "structure_is_from": "the Materials Project"}, {"formula": "CaZnIn", "space_group": "Pnma", "share_of_atoms": 0.143, "formation_energy_eV_per_atom": -0.47, "structure_is_from": "OQMD"}], "energy_above_that_mixture_meV_per_atom": 115}, "notes_on_the_results": {"notes": ["No lower state came from starting with parallel or opposed spins."]}, "run_times": {"relaxation_and_ground_state": ["The learned potential PET-MAD, first guess at the structure, which DFT may not use (14 atoms): 9 s on 4 vCPUs (AMD EPYC).", "r²SCAN single point, 3 runs (14 atoms): from 17 s (135 k-points, light settings) to 27 s (36 k-points, spin-polarised) on 4 vCPUs (Intel Xeon), summing to 64 s.", "r²SCAN single point, 8 runs: from 6 s (14 atoms, 135 k-points, spin-polarised, light settings) to 38 s (28 atoms, 72 k-points, spin-polarised, light settings) on 16 vCPUs, summing to 2.4 min.", "r²SCAN relaxation, 2 runs (14 atoms): 7 s (135 k-points, 5 steps) and 13 s (288 k-points, 4 steps) on 16 vCPUs (AMD EPYC).", "r²SCAN single point with band energies (14 atoms, 162 k-points, bands at 152 k-points): 42 s on 16 vCPUs (Intel Xeon).", "Together these used 60 vCPU-minutes."]}}